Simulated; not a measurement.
{"formula": "LaAl4", "space_group": "I4/mmm", "property": "surface energy and work function", "of": {"face": "(1 0 1)", "terminations": ["La, with Al at 1.02 Å beneath it as cut", "Al, with Al at 0.55 Å and Al at 1.48 Å beneath it as cut"]}, "method": {"name": "r²SCAN on a slab", "program": "dft", "known_error": "In our r²SCAN tests, work functions were 0.2 eV too low on average and up to 0.7 (37 faces of 16 crystals), and five elements' mean surface energies within 21% of measurement; compounds' are untested."}, "notes": ["The surface stress is rough: in our test on one face of a metal, it went from 0.8 to 1.9 N/m with the mesh and the thickness.", "The cut breaks 30.6 La–Al (3.34 to 3.54 Å) and 15.3 Al–Al (2.65 to 3.09 Å) bonds per nm², for the two new faces together.", "The slab's two sides differ, so its energy and stress are their means, and any pair of numbers is in the order of the terminations.", "The slab is bare and stoichiometric. A learned potential (PET-OMat) chose its cut and starting positions, from which r²SCAN relaxed it, with its middle held. A reconstruction may have been missed, and no other thickness was tried."], "structure": {"cell": {"a": 4.366, "c": 11.133}, "sites": [["La", "2a", 0, 0, 0], ["Al", "4d", 0, 0.5, 0.25], ["Al", "4e", 0, 0, 0.3846]], "relaxed_in": "r²SCAN", "starting_structure": "a calculated one from the Materials Project", "slab": {"atoms": 20, "thickness_A": 16.3, "surface_cell": {"a": 4.37, "b": 6.37, "gamma": 110.1}}}, "values": {"mean_surface_energy_J_per_m2": 1.06, "work_function_eV": [2.41, 4.43], "mean_tensile_surface_stress_averaged_over_directions_N_per_m": 0.8, "outer_atoms_move_out_from_slab_middle_A": [{"La": -0.31}, {"Al": -0.2}]}, "ground_state": {"method": "r²SCAN", "program": "dft", "energy_above_hull_meV_per_atom": 5, "magnetic_order": "none"}, "notes_on_the_results": {"notes": ["Another cut of this face gives 0.99 J/m²."]}, "run_times": {"this_property": ["The learned potential PET-OMat, first guess at the structure, which DFT may not use (5 atoms): 15 s on 4 vCPUs (Intel Xeon).", "The learned potential PET-OMat, screening and relaxations of candidate slabs, 3 runs (at most 112 atoms): from 22 s (1 face) to 1.9 min (12 faces) on 16 vCPUs, summing to 3.3 min.", "r²SCAN relaxation in a fixed cell, 4 runs (cell with vacuum): from 31 s (30 atoms, 45 k-points, 4 steps) to 1.9 min (40 atoms, 36 k-points, 5 steps) on 16 vCPUs (Intel Xeon), summing to 3.9 min.", "r²SCAN single point, 6 runs: from 14 s (10 atoms, 1,040 k-points) to 2.0 min (40 atoms, 65 k-points, cell with vacuum) on 16 vCPUs, summing to 4.0 min.", "r²SCAN single point, 2 runs (5 atoms): 31 s (2,704 k-points) and 39 s (2,025 k-points) on 4 vCPUs (AMD EPYC).", "Together these used 3.1 vCPU-hours.", "These runs were for 4 cuts of its faces together."]}}